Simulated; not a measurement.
{"formula": "SrCuAuGe2", "space_group": "I-4m2", "property": "orbital make-up of the electronic states", "method": {"name": "r²SCAN, with Löwdin's projections of the states", "program": "our DFT code", "known_error": "In our tests on 61 crystals, our DFT code and VASP agreed within 0.05 eV on a centre and 1 point on a share nine times in ten, but another choice of orbitals often changes a share by 10 to 60% of itself, and typically moves a centre by 0.1 eV, or by 0.3 for an early metal's d and 0.7 for a metal's p."}, "notes": ["Our DFT code projects the states on free atoms' orbitals, made orthogonal by Löwdin's method, and our own script averages over energy, so counts and shares are approximate.", "A shell's centre is the mean energy of the middle 80% of its filled states, over all its element's atoms, and its marks are the means around their 10% and 90% points. Its count includes its share of the bonds, so a formally empty shell has one too.", "Energies are from the Fermi level, and states are counted down to −12 eV, or −17 for Ge 4s and Ge 4p. A shell may have gaps between its marks, so its centre is a mean and needn't be a level. Weight in a distant band can pull a mark far out, and the centre too.", "Densities of states are of both spins, and are converged to about 5%, except beside narrow peaks and in dips. Those at the Fermi level are averaged over about 0.1 eV, so beside a steep edge they take in its tail.", "The rest of the states lies in shells that aren't named, such as most elements' outer s, or in no orbital, as between the atoms. Most metals' empty p shells aren't projected on, so their neighbours' counts and shares take in part of that weight.", "The empty d shell of Sr is projected on for the shares, and not for the counts.", "The d shell of Sr is wide enough to take in part of the neighbours' states, so its weight at the Fermi level can be too high.", "These states are calculated without spin–orbit coupling, which would split Au 5d."], "structure": {"cell": {"a": 4.377, "c": 10.424}, "sites": [["Sr", "2a", 0, 0, 0], ["Cu", "2c", 0, 0.5, 0.25], ["Au", "2d", 0, 0.5, 0.75], ["Ge", "4e", 0, 0, 0.3786]], "relaxed_in": "r²SCAN", "starting_structure": "a calculated one from the Alexandria database"}, "values": {"filled_shells": {"Cu 3d": {"electrons_per_atom": 9.8, "centre_eV": -2.98, "lower_mark_eV": -3.6, "upper_mark_eV": -2.0}, "Au 5d": {"electrons_per_atom": 9.6, "centre_eV": -5.22, "lower_mark_eV": -6.2, "upper_mark_eV": -3.3}, "Ge 4s": {"electrons_per_atom": 1.6, "centre_eV": -8.73, "lower_mark_eV": -10.6, "upper_mark_eV": -2.6}, "Ge 4p": {"electrons_per_atom": 3.4, "centre_eV": -3.07, "lower_mark_eV": -6.5, "upper_mark_eV": -0.6}}, "states_at_the_fermi_level_per_eV_per_atom": 0.29, "mean_states_per_eV_per_atom_in_ranges_from_the_fermi_level": {"−1.5 to 0 eV": 0.46, "−0.3 to 0 eV": 0.32, "0 to 0.3 eV": 0.29, "0 to 1.5 eV": 0.23}, "shares_at_the_fermi_level_percent": {"Ge 4p": 50, "Sr 4d": 18, "Cu 3d": 9, "Au 5d": 7, "Ge 4s": 6, "the rest": 10}, "states_at_the_fermi_level_per_eV_per_atom_of_its_element": {"Sr 4d": 0.27, "Cu 3d": 0.13, "Au 5d": 0.11, "Ge 4s": 0.041, "Ge 4p": 0.37}}, "ground_state": {"method": "r²SCAN", "program": "our DFT code", "energy_above_hull_meV_per_atom": 17, "magnetic_order": "none"}, "notes_on_the_results": {"notes": ["Within 1.5 eV of the Fermi level the density of states, per eV and atom and averaged over about 0.1 eV, is highest (0.56) at −1.10 eV. It stays above half of that from −2.33 to +0.38 eV, which reaches beyond those 1.5 eV. Within 1.5 eV of the Fermi level it is lowest (0.14) at +1.35 eV."]}, "run_times": {"this_property": ["Our DFT code, r²SCAN single point with density of states, 2 runs (5 atoms, 9×9×9 k-mesh, 16×16×16 k-mesh for the density of states): 65 to 66 s each on 4 vCPUs (AMD EPYC).", "Of these, the runs added for the analysis of the shells (methods run: r²SCAN) used 4.4 vCPU-minutes.", "Of these, the runs added for the analysis of the Fermi level (methods run: r²SCAN) used 4.3 vCPU-minutes.", "A calculation may also rest on runs that weren't added for it."]}}